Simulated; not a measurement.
{"formula": "La2MnVO6", "space_group": "P2_1/c", "property": "electric field gradients and quadrupole couplings", "method": {"name": "r²SCAN+U (U = 1.7 eV on Mn and 1 eV on V)", "program": "dft", "known_error": "In our tests on 74 crystals, none a known magnet or with a U, 83 quadrupole couplings lay typically 10% from the measured ones, but small ones can be far off, and in four salts with nearly degenerate d orbitals Fe's Mössbauer splittings were mostly 1.6 to 3 times too large."}, "notes": ["The gradients are for atoms at rest. Vzz is the tensor's principal value of largest size. A coupling is the size of eQVzz/h, for the isotope's tabulated quadrupole moment Q (Stone, IAEA, INDC(NDS)-0833, 2021). A site's number counts its element's sites in the structure's order.", "The gradients are those of the magnetic state, whose order, uneven filling of the orbitals or slight distortion can give a site a gradient or an asymmetry that the structure's symmetry forbids. Where it makes a site's atoms differ, the largest is given. An NQR line leaves out the hyperfine field of that order, which would split it.", "The remaining notes are on the crystal's structure and ground state.", "In our tests on oxides, the gap in r²SCAN with a U missed measured ones by 0.5 eV on average, and was about as often too wide as too narrow.", "r²SCAN+U can choose the wrong magnetic order, or give one to a crystal that really has none."], "caution": "Some of these results are doubtful; see the notes after them.", "values": {"sites": {"La": {"Vzz_1e21_V_per_m2": -11.9, "asymmetry": 0.21, "isotope": "139La", "quadrupole_coupling_size_MHz": 59.1, "highest_NQR_line_MHz": 12.6}, "Mn": {"Vzz_1e21_V_per_m2": 1.45, "asymmetry": 0.05, "isotope": "55Mn", "quadrupole_coupling_size_MHz": 11.6, "highest_NQR_line_MHz": 3.47}, "V": {"Vzz_1e21_V_per_m2": 7.61, "asymmetry": 0.83, "Vzz_axis": "at 27° to its shortest bond (to O)", "isotope": "51V", "quadrupole_coupling_size_MHz": 9.57, "highest_NQR_line_MHz": 1.9}, "O1": {"Vzz_1e21_V_per_m2": 3.09, "asymmetry": 0.35, "isotope": "17O", "quadrupole_coupling_size_MHz": 1.91, "highest_NQR_line_MHz": 0.56}, "O2": {"Vzz_1e21_V_per_m2": 2.66, "asymmetry": 0.27, "isotope": "17O", "quadrupole_coupling_size_MHz": 1.64, "highest_NQR_line_MHz": 0.486}, "O3": {"Vzz_1e21_V_per_m2": 2.17, "asymmetry": 0.71, "isotope": "17O", "quadrupole_coupling_size_MHz": 1.34, "highest_NQR_line_MHz": 0.373}}}, "structure": {"cell": {"a": 5.586, "b": 5.614, "c": 9.73, "beta": 125.02}, "sites": [["La", "4e", 0.2559, 0.0416, 0.7485], ["Mn", "2a", 0, 0, 0], ["V", "2d", 0.5, 0, 0.5], ["O", "4e", 0.1749, 0.0207, 0.2598], ["O", "4e", 0.2614, 0.6969, 0.0438], ["O", "4e", 0.3537, 0.2248, 0.0466]], "relaxed_in": "r²SCAN+U (U = 1.7 eV on Mn and 1 eV on V)", "starting_structure": "a calculated one from the Materials Project"}, "ground_state": {"method": "r²SCAN+U", "program": "dft", "energy_above_hull_meV_per_atom": 0, "magnetic_order": "ferromagnetic", "kind_of_order_is_decided_in_this_method": false}, "notes_on_the_results": {"notes": ["By Löwdin's projections, V's d orbitals hold 3.17 electrons, and dxy + dx²−y² − (dxz + dyz)/2 − dz² is +0.56, with z along the axis of Vzz. These counts move charge from anions to cations, so they compare only between sites with like neighbours, and to about 0.03 electron. A positive imbalance makes Vzz more positive, but uneven p orbitals, which aren't counted, often outweigh it.", "Where the asymmetry is near 1, Vzz's sign and axis say little.", "The remaining notes are on the crystal's structure and ground state.", "The magnetic order is undecided, since the lowest states are too close to rank with confidence.", "The gap depends on the order: in r²SCAN+U and on the same k-points, another state, with opposed spins and no net moment, has a gap that is 0.09 eV wider.", "The electrons with a U may settle in several states, and this is the lowest that a search found in this cell."]}, "run_times": {"this_property": ["r²SCAN+U single point with electric field gradients (20 atoms, 150 k-points, spin-polarised): 55 s on 16 vCPUs (AMD EPYC).", "r²SCAN+U single point (20 atoms, 150 k-points, spin-polarised): 61 s on 16 vCPUs (Intel Xeon).", "Together these used 31 vCPU-minutes."]}}